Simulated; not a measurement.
{"formula": "Cs2RuBr6", "space_group": "Fm-3m", "property": "a calculation that gave no result", "of": {"calculation": "a fit to the energies of spin orders", "settings": {"transition": "Néel"}}, "method": {"name": "a fit to the energies of spin orders, for the crystal as relaxed in r²SCAN+rVV10", "program": "The DFT code for the ground state"}, "notes": ["The remaining notes are on the crystal's structure and ground state.", "Without a U, the gap in r²SCAN+rVV10 of a compound with moments on an open d shell can be several times too narrow.", "r²SCAN+rVV10 can choose the wrong magnetic order, or give one to a crystal that really has none."], "caution": "Some of these results are doubtful; see the notes after them.", "structure": {"cell": {"a": 10.572}, "sites": [["Cs", "8c", 0.25, 0.25, 0.25], ["Ru", "4a", 0, 0, 0], ["Br", "24e", 0.2365, 0, 0]], "relaxed_in": "r²SCAN+rVV10", "starting_structure": "a calculated one, made by putting other elements into a structure from the Materials Project or the Crystallography Open Database and relaxing it with the learned potential PET-OMat"}, "ground_state": {"method": "r²SCAN+rVV10", "program": "dft", "energy_above_hull_meV_per_atom": 0, "magnetic_order": "antiferromagnetic"}, "notes_on_the_results": {"notes": ["Those differ slightly, which adds to the error of any difference between the runs, and can by itself fail a check.", "The script that sets up and analyses its runs stopped with an error, which tells nothing about the crystal or the program.", "The remaining notes are on the crystal's structure and ground state.", "A distortion to a lower symmetry strains the crystal by up to 1.3% and shifts atoms by up to 0.02 Å, which is averaged out in the structure that is given.", "The ground state leaves out spin–orbit coupling, which is strong on Ru, and can change or remove the moments, and with them the order and any gap."]}, "run_times": {"this_calculation": ["r²SCAN+rVV10 single point, 3 runs (spin-polarised): from 20 s (18 atoms, 32 k-points) to 55 s (36 atoms, 16 k-points) on 16 vCPUs (Intel Xeon), summing to 1.9 min.", "r²SCAN+rVV10 single point, 2 runs (18 atoms, 36 k-points, spin-polarised): 28 to 37 s each on 4 vCPUs (Intel Xeon).", "r²SCAN+rVV10 single point, 3 runs (36 atoms, 16 k-points, spin-polarised): 19 to 42 s each on 16 vCPUs (Intel Xeon), summing to 87 s.", "UppASD, classical Heisenberg Monte Carlo temperature scan with the model's ground state, unfinished (2 spins and 12 couplings per cell, supercells of some thousands of spins): 3.0 min on 16 vCPUs (AMD EPYC).", "Together these used 1.8 vCPU-hours."]}}